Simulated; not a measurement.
{"formula": "Sr2La2CoW2O12", "space_group": "R-3m", "property": "a calculation that gave no result", "of": {"calculation": "a slab", "settings": {"faces": 3, "most_electrons": 3000, "hybrid_electrons": 1650, "states": true, "thickness": 12, "hybrid": true}, "face": "(1 0 -1 1)"}, "method": {"name": "a slab, for the crystal as relaxed in r²SCAN+U (U = 2.3 eV on Co and 3 eV on W)", "program": "dft"}, "notes": ["The remaining notes are on the crystal's structure and ground state.", "In our tests on oxides, the gap in r²SCAN with a U missed measured ones by 0.5 eV on average, and was about as often too wide as too narrow.", "r²SCAN+U can choose the wrong magnetic order, or give one to a crystal that really has none."], "caution": "The crystal's structure or ground state is in some doubt; see the notes after the results.", "structure": {"cell": {"a": 5.587, "c": 26.792}, "sites": [["Sr", "6c", 0, 0, 0.1356], ["La", "6c", 0, 0, 0.2923], ["Co", "3a", 0, 0, 0], ["W", "6c", 0, 0, 0.4222], ["O", "18h", 0.1558, 0.8442, 0.6261], ["O", "18h", 0.165, 0.835, 0.212]], "relaxed_in": "r²SCAN+U (U = 2.3 eV on Co and 3 eV on W)", "starting_structure": "a calculated one from the Open Quantum Materials Database"}, "ground_state": {"method": "r²SCAN+U", "program": "dft", "energy_above_hull_meV_per_atom": 37, "magnetic_order": "ferromagnetic", "kind_of_order_is_decided_in_this_method": false}, "notes_on_the_results": {"notes": ["The slab of (1 0 -1 1) gave no values. A run needed more time or memory than it was given.", "The remaining notes are on the crystal's structure and ground state.", "The magnetic order is undecided, since the lowest states are too close to rank with confidence."]}, "run_times": {"this_calculation": ["The learned potential PET-OMat, first guess at the structure, which DFT may not use (19 atoms): 9 s on 4 vCPUs (AMD EPYC).", "The learned potential PET-OMat, screening and relaxations of candidate slabs, 4 runs: from 2.4 min (at most 96 atoms, 1 face) to 8.2 min (at most 96 atoms, 12 faces) on 16 vCPUs, summing to 21 min.", "r²SCAN+U relaxation in a fixed cell, 6 runs (spin-polarised): from 41 s (19 atoms, 48 k-points, 7 steps) to 8.9 min (114 atoms, 6 k-points, cell with vacuum, 9 steps) on 16 vCPUs (AMD EPYC), summing to 19 min.", "r²SCAN+U single point, 3 runs (19 atoms, spin-polarised): from 24 s (48 k-points) to 59 s (96 k-points) on 4 vCPUs (AMD EPYC), summing to 2.1 min.", "r²SCAN+U single point, 6 runs (spin-polarised, cell with vacuum): from 30 s (38 atoms, 9 k-points) to 7.7 min (95 atoms, 16 k-points) on 16 vCPUs (AMD EPYC), summing to 16 min.", "r²SCAN+U single point with band energies, 2 runs (spin-polarised, cell with vacuum): 2.9 min (57 atoms, 16 k-points, bands at 38 k-points) and 8.5 min (114 atoms, 8 k-points, bands at 22 k-points) on 16 vCPUs (AMD EPYC).", "r²SCAN+U single point with band energies (19 atoms, 32 k-points, bands at 1 k-point, spin-polarised): 15 s on 4 vCPUs (AMD EPYC).", "HSE06 single point (19 atoms, 32 k-points, spin-polarised): 27 s on 16 vCPUs (AMD EPYC).", "HSE06 single point (38 atoms, 9 k-points, spin-polarised, cell with vacuum): 42 min on 16 vCPUs (AMD EPYC).", "r²SCAN+U single point, unfinished (95 atoms, 60 k-points, spin-polarised, cell with vacuum): 18 min on 32 vCPUs (AMD EPYC).", "Together these used 39 vCPU-hours."]}}